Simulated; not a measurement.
{"formula": "Na4U3OsN8", "space_group": "R-3m", "property": "band gap", "method": {"name": "HSE06, without phonons or spin–orbit coupling, but for the values that name the coupling", "program": "dft", "known_error": "In our three tests on gaps that end in an empty f level, HSE06 without spin–orbit coupling lay 0 to 1.1 eV above the measured optical gap."}, "notes": ["Whether the gap is direct is left open, since the calculated cell is nearly 4 copies of a smaller one, whose bands it folds together.", "In our tests on eight semiconductors of Ru or Ir, HSE06's gaps were 0.3 eV wider than measured on average, and r²SCAN's were the nearer in six.", "The change that spin–orbit coupling makes to the gap is from HSE06 made self-consistent with it.", "The remaining notes are on the crystal's structure and ground state.", "In our tests against measurement, r²SCAN bound U₂N₃ too strongly, by 0.12 to 0.15 eV per atom, though it had UN's formation energy right.", "DFT can miss strong correlation in the 5f bands of uranium, so the real states at the Fermi level may be quite different.", "The ground state's two gaps alone don't show whether spin–orbit coupling has inverted the bands."], "caution": "Some of these results are doubtful; see the notes after them.", "structure": {"cell": {"a": 6.704, "c": 16.873}, "sites": [["Na", "3a", 0, 0, 0], ["Na", "9e", 0.5, 0, 0], ["U", "9d", 0.5, 0, 0.5], ["Os", "3b", 0, 0, 0.5], ["N", "6c", 0, 0, 0.2305], ["N", "18h", 0.1626, 0.8374, 0.1034]], "relaxed_in": "r²SCAN", "starting_structure": "a calculated one from the Alexandria database"}, "values": {"band_gap_eV": 0.84, "gap_type": null, "least_direct_gap_eV": null, "band_gap_with_spin_orbit_eV": 0.39}, "ground_state": {"method": "r²SCAN", "program": "dft", "energy_above_hull_meV_per_atom": 120, "band_gap_eV": 0.0, "band_gap_with_spin_orbit_eV": 0.07, "magnetic_order": "none"}, "notes_on_the_results": {"notes": ["The structure was relaxed as a metal's, since r²SCAN leaves it no gap.", "In so narrow a gap the coupling may have inverted the bands, which this calculation doesn't check.", "The remaining notes are on the crystal's structure and ground state.", "The ground state's bands, in r²SCAN, touch or overlap only slightly, and that functional can close a real gap."]}, "run_times": {"this_property": ["HSE06 single point with band energies, 2 runs (16 atoms, 4×4×4 k-mesh): 41 s (bands at 1 k-point) and 50 s (bands at 3 k-points) on 16 vCPUs (AMD EPYC).", "HSE06 single point (16 atoms, 4×4×4 k-mesh): 25 s on 16 vCPUs (AMD EPYC).", "HSE06+SOC single point (16 atoms, 4×4×4 k-mesh): 4.2 min on 16 vCPUs (AMD EPYC).", "HSE06+SOC single point with band energies (16 atoms, 4×4×4 k-mesh, bands at 3 k-points): 4.4 min on 32 vCPUs (AMD EPYC).", "Together these used 4.0 vCPU-hours."]}}